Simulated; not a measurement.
{"material": "amorphous Si₈₀Mg₂₀ oxynitride with 16% N", "nominal_atomic_percent": {"Mg": 7.5, "N": 10.0, "O": 52.5, "Si": 30.0}, "how_its_cells_were_made": "The learned potential PET-MAD-S 1.6 cooled 6 melts of about 100 atoms (starting temperature 3900 to 4300 K) at 85 to 94 K/ps, with its pressure corrected to DFT's, to 45% of their starting temperature, and then to 300 K in a few ps. VASP, in r²SCAN+rVV10 without spin, then relaxed each glass's atoms and volume at 0 K. Springs kept the hot anions from pairing. So fast a quench leaves more disorder than a real glass has, and the composition may really crystallise or unmix.", "cell": "Number 3 of 6. One cell's values scatter about the glass's.", "atoms_in_the_cell": {"Mg": 7, "N": 10, "O": 52, "Si": 30}, "structure": {"method": "A learned potential's quench, last relaxed in r²SCAN+rVV10 by our DFT code.", "cubic_cell_side_angstrom": 10.85, "positions_angstrom": {"Mg": [[1.14, 10.16, 6.39], [6.9, 2.42, 5.61], [1.62, 2.16, 8.37], [2.19, 6.92, 5.1], [2.75, 4.62, 7.23], [4.03, 0.72, 5.49], [8.98, 7.77, 3.12]], "N": [[7.02, 1.44, 7.44], [4.44, 6.49, 1.26], [6.11, 8.35, 10.72], [6.99, 4.46, 5.52], [2.47, 3.11, 4.15], [3.89, 9.91, 9.82], [7.93, 3.65, 9.06], [1.17, 3.35, 6.68], [9.41, 2.38, 6.98], [10.4, 6.56, 2.39]], "O": [[6.2, 5.56, 10.21], [8.39, 7.43, 1.05], [1.95, 10.67, 0.59], [5.28, 8.66, 2.67], [10.67, 7.34, 10.63], [10.38, 0.79, 0.96], [10.49, 8.01, 8.08], [5.67, 5.05, 7.79], [3.71, 6.74, 3.88], [10.52, 4.16, 8.67], [0.8, 5.71, 4.62], [5.97, 9.52, 8.09], [1.86, 0.22, 8.23], [2.43, 4.71, 1.94], [6.3, 0.15, 3.37], [4.42, 0.55, 7.52], [3.73, 10.44, 3.86], [6.84, 9.33, 5.2], [9.16, 4.74, 3.88], [4.22, 7.09, 9.29], [8.09, 6.89, 4.75], [4.23, 4.64, 5.71], [1.13, 10.65, 3.0], [8.7, 6.11, 8.72], [9.06, 1.14, 9.48], [4.73, 4.2, 3.04], [0.2, 3.87, 2.72], [5.79, 6.93, 5.98], [4.28, 3.91, 0.47], [5.42, 3.04, 9.31], [1.73, 2.08, 1.75], [8.21, 0.94, 4.89], [4.52, 0.09, 1.41], [5.0, 2.29, 4.95], [2.87, 3.6, 8.92], [8.38, 8.53, 9.42], [9.47, 5.07, 0.14], [10.17, 10.63, 6.29], [2.15, 0.96, 5.74], [8.69, 9.6, 3.36], [8.34, 10.08, 0.47], [1.86, 8.1, 9.34], [1.77, 8.92, 4.92], [6.16, 0.28, 9.8], [8.06, 7.95, 6.98], [2.6, 6.53, 7.18], [9.56, 5.05, 6.38], [10.77, 1.93, 4.76], [3.25, 9.0, 7.42], [10.66, 9.89, 9.93], [2.73, 8.6, 2.36], [3.42, 1.61, 10.34]], "Si": [[4.03, 7.57, 2.58], [1.72, 3.44, 2.63], [8.92, 7.61, 8.24], [3.47, 0.15, 0.19], [3.3, 10.38, 8.29], [3.01, 7.6, 8.31], [8.42, 5.24, 5.19], [5.56, 9.58, 9.71], [5.22, 6.83, 10.59], [4.13, 3.55, 4.41], [9.56, 0.05, 10.6], [9.82, 6.5, 0.87], [1.01, 0.64, 1.61], [9.67, 1.17, 5.74], [7.62, 10.39, 4.17], [4.02, 4.88, 1.72], [10.4, 3.81, 7.04], [2.24, 9.61, 3.55], [5.0, 10.25, 2.79], [10.67, 5.29, 3.44], [3.97, 3.08, 9.99], [7.11, 7.83, 5.72], [1.41, 2.34, 5.31], [5.72, 5.29, 6.19], [6.03, 0.36, 8.13], [6.35, 4.35, 9.09], [7.81, 8.59, 0.07], [9.19, 4.74, 9.43], [0.3, 8.4, 9.54], [8.32, 2.08, 8.32]]}}, "density": {"method": "The volume that VASP's r²SCAN+rVV10 gave after the learned potential's quench.", "known_error": "It was 4% from the measured density (root mean square) in 45 oxide glasses and dense films.", "g_per_cm3": 2.58}, "thermal_conductivity": {"method": "Calculated by the harmonic theory of Allen and Feldman, in r²SCAN+rVV10 without spin, by our plane-wave PAW DFT code. That relaxed the cell's atoms again at its volume, to 0.003 eV/Å, and found its force constants by perturbation theory, at 500 eV and Γ. They were interpolated to 4×4×4 wavevectors, with the long-ranged forces of the Born charges. A mode's diffusivity sums its couplings to the others by the heat flux, and we gave that sum's delta function a Gaussian's standard deviation of 1.6 meV, which is four spacings of the lower half of the modes. The modes have Bose–Einstein statistics, and the structure is frozen at every temperature. Anharmonicity, the long free paths of sound waves, any electrons' heat and a film's interfaces are left out.", "known_error": "It usually reads low, and it failed its check on films. For about 55 bulk oxide glasses at room temperature, it gave a median 0.8 of the measured value, and 0.65 to 1.1 for eight in ten. About a quarter of those were measured as diffusivities, which we multiplied by our own heat capacities. For 19 oxide and nitride films the median was 0.8 too, but that range was 0.5 to 1.6, and it predicted the changes between one laboratory's films no better than assuming none. In–Zn and In–Ga–Zn oxides read 0.45 to 0.75, and no oxide of Hf or Zr could be checked. Other temperatures are nearly unchecked, and the cold values can be much lower still, as Si₃N₄'s was at 100 K.", "at_300_k_w_per_m_k": 0.97, "along_x_y_and_z_at_300_k_w_per_m_k": [0.942, 1.04, 0.925], "by_temperature_w_per_m_k": {"100 K": 0.436, "150 K": 0.64, "200 K": 0.786, "250 K": 0.891, "300 K": 0.97, "400 K": 1.08, "500 K": 1.15, "600 K": 1.19}}, "dielectric_response": {"method": "Perturbation theory in r²SCAN+rVV10 by our DFT code, on a shifted 2×2×2 mesh, with the ions' part from the harmonic modes at Γ. One soft mode can dominate that part in a cell.", "known_error": "These weren't themselves checked against measurements. In 356 oxide cells both constants were a median 2% above those of a method in VASP, whose static constant erred by about 25% against measured oxides. That one was 1.6 to 1.8 times too high for five of nine films with much La or Zr, and only 0.4 to 0.6 of the four highest measured constants, those of Nb₂O₅, SrTa₂O₆, LaLuO₃ and a bismuth borate.", "electronic_dielectric_constant": 2.56, "static_dielectric_constant": 5.62, "mean_born_charges_e": {"Mg": 2.03, "N": -2.04, "O": -1.7, "Si": 3.15}}, "run_times": ["r²SCAN+rVV10 relaxation, perturbation theory with a field and Allen–Feldman sums in our DFT code (99 atoms): 376 s on 16 vCPUs (AMD EPYC)."]}